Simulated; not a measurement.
{"series": "The cleavage of bcc crystals on (1 0 0)", "what_changes": "the crystal", "about": "These values are gathered from the members' own records, and the series may have further members that aren't given here. A pair of members is compared in the methods that have both. The methods disagree on it if two put it in opposite orders, each by more than any stated margin, and it's otherwise too close to tell if one is within that margin. Signs are counted likewise. A percentage is null where the mean size is within the margin. Agreement between methods doesn't show that they're right.", "quantities": [{"quantity": "the lowest relaxed work of separation, in J/m²", "methods_and_checks": [{"for": ["V", "Nb", "Mo"], "about": "The work of separation is the energy to part the crystal at a cut, per unit area, and so is the sum of the two new faces' energies. The rigid one moves the two sides apart with no atom relaxed, and the traction is its slope with the opening. r²SCAN relaxed a member in VASP 6.6.1 (a patched build), and any other functional is a single point on its structures, strained to its own lattice but for HSE06 and r²SCAN+rVV10. The main method missed its check against published measurements, most of them taken from abstracts or at second hand: Griffith's toughness was off by 64% (1.3 MPa√m) at the median of 12 measured planes of metallic crystals, and too low in 9, as plastic flow adds to the real one, and the order was right in 60% of the pairs whose measurements differ by over 30%. The plane of lowest toughness was one that is seen to cleave most readily in 36 of 47 crystals."}, {"for": ["Fe"], "about": "The work of separation is the energy to part the crystal at a cut, per unit area, and so is the sum of the two new faces' energies. The rigid one moves the two sides apart with no atom relaxed, and the traction is its slope with the opening. PBEsol relaxed a member in VASP 6.6.1 (a patched build), and any other functional is a single point on its structures, strained to its own lattice but for HSE06 and r²SCAN+rVV10. The main method missed its check against published measurements, most of them taken from abstracts or at second hand: Griffith's toughness was off by 64% (1.3 MPa√m) at the median of 12 measured planes of metallic crystals, and too low in 9, as plastic flow adds to the real one, and the order was right in 60% of the pairs whose measurements differ by over 30%. The plane of lowest toughness was one that is seen to cleave most readily in 36 of 47 crystals."}], "members": [{"member": "V", "note": "From either of two starts, a single point for PBEsol's value kept under half the moments of the state that it repeats, so it may be another magnetic state's. From either of two starts, a single point for RPBE's value kept under half the moments of the state that it repeats, so it may be another magnetic state's. r²SCAN gave the host's atoms at the faces moments of up to 1.44 μB, though the crystal isn't a magnet. It tends to overstate metals' magnetism.", "r2SCAN": 5.09, "PBEsol": 5.41, "RPBE": 4.45, "r2SCAN+rVV10": 5.64}, {"member": "Fe", "PBEsol": 6.19, "r2SCAN": 4.76, "RPBE": 4.39, "r2SCAN+rVV10": 5.4}, {"member": "Nb", "r2SCAN": 4.92, "PBEsol": 5.24, "RPBE": 4.33, "r2SCAN+rVV10": 5.45}, {"member": "Mo", "note": "From either of two starts, a single point for PBEsol's value kept under half the moments of the state that it repeats, so it may be another magnetic state's. From either of two starts, a single point for RPBE's value kept under half the moments of the state that it repeats, so it may be another magnetic state's. r²SCAN gave the host's atoms at the faces moments of up to 0.84 μB, though the crystal isn't a magnet. It tends to overstate metals' magnetism.", "r2SCAN": 6.84, "PBEsol": 7.12, "RPBE": 5.98, "r2SCAN+rVV10": 7.51}], "agreement": {"margin": 0.03, "all methods": {"on_each_member's_sign": {"agree": 4, "disagree": 0}, "on_each_pair's_order": {"agree": 4, "disagree": 2}}, "PBEsol against r2SCAN": {"on_each_member's_sign": {"agree": 4, "disagree": 0}, "on_each_pair's_order": {"agree": 4, "disagree": 2}, "mean_difference": 0.588, "mean_absolute_difference_as_percent_of_the_mean_size": 10.9, "mean_absolute_difference_in_changes_between_members_as_percent_of_their_mean_size": 53.8}, "RPBE against r2SCAN": {"on_each_member's_sign": {"agree": 4, "disagree": 0}, "on_each_pair's_order": {"agree": 5, "disagree": 1}, "mean_difference": -0.615, "mean_absolute_difference_as_percent_of_the_mean_size": 11.4, "mean_absolute_difference_in_changes_between_members_as_percent_of_their_mean_size": 23.7}, "r2SCAN+rVV10 against r2SCAN": {"on_each_member's_sign": {"agree": 4, "disagree": 0}, "on_each_pair's_order": {"agree": 6, "disagree": 0}, "mean_difference": 0.598, "mean_absolute_difference_as_percent_of_the_mean_size": 11.1, "mean_absolute_difference_in_changes_between_members_as_percent_of_their_mean_size": 8.0}}}, {"quantity": "the rigid work of separation, in J/m²", "methods_and_checks": [{"for": ["V", "Nb", "Mo"], "about": "The work of separation is the energy to part the crystal at a cut, per unit area, and so is the sum of the two new faces' energies. The rigid one moves the two sides apart with no atom relaxed, and the traction is its slope with the opening. r²SCAN relaxed a member in VASP 6.6.1 (a patched build), and any other functional is a single point on its structures, strained to its own lattice but for HSE06 and r²SCAN+rVV10. The main method missed its check against published measurements, most of them taken from abstracts or at second hand: Griffith's toughness was off by 64% (1.3 MPa√m) at the median of 12 measured planes of metallic crystals, and too low in 9, as plastic flow adds to the real one, and the order was right in 60% of the pairs whose measurements differ by over 30%. The plane of lowest toughness was one that is seen to cleave most readily in 36 of 47 crystals."}, {"for": ["Fe"], "about": "The work of separation is the energy to part the crystal at a cut, per unit area, and so is the sum of the two new faces' energies. The rigid one moves the two sides apart with no atom relaxed, and the traction is its slope with the opening. PBEsol relaxed a member in VASP 6.6.1 (a patched build), and any other functional is a single point on its structures, strained to its own lattice but for HSE06 and r²SCAN+rVV10. The main method missed its check against published measurements, most of them taken from abstracts or at second hand: Griffith's toughness was off by 64% (1.3 MPa√m) at the median of 12 measured planes of metallic crystals, and too low in 9, as plastic flow adds to the real one, and the order was right in 60% of the pairs whose measurements differ by over 30%. The plane of lowest toughness was one that is seen to cleave most readily in 36 of 47 crystals."}], "members": [{"member": "V", "note": "From either of two starts, a single point for PBEsol's value kept under half the moments of the state that it repeats, so it may be another magnetic state's. From either of two starts, a single point for RPBE's value kept under half the moments of the state that it repeats, so it may be another magnetic state's. r²SCAN gave the host's atoms at the faces moments of up to 1.44 μB, though the crystal isn't a magnet. It tends to overstate metals' magnetism.", "r2SCAN": 5.24, "PBEsol": 5.83, "RPBE": 4.82, "r2SCAN+rVV10": 5.82}, {"member": "Fe", "PBEsol": 6.21, "r2SCAN": 4.79, "RPBE": 4.42, "r2SCAN+rVV10": 5.42}, {"member": "Nb", "r2SCAN": 5.36, "PBEsol": 5.66, "RPBE": 4.73, "r2SCAN+rVV10": 5.9}, {"member": "Mo", "note": "From either of two starts, a single point for PBEsol's value kept under half the moments of the state that it repeats, so it may be another magnetic state's. From either of two starts, a single point for RPBE's value kept under half the moments of the state that it repeats, so it may be another magnetic state's. r²SCAN gave the host's atoms at the faces moments of up to 0.84 μB, though the crystal isn't a magnet. It tends to overstate metals' magnetism.", "r2SCAN": 7.61, "PBEsol": 7.75, "RPBE": 6.63, "r2SCAN+rVV10": 8.29}], "agreement": {"margin": 0.03, "all methods": {"on_each_member's_sign": {"agree": 4, "disagree": 0}, "on_each_pair's_order": {"agree": 3, "disagree": 3}}, "PBEsol against r2SCAN": {"on_each_member's_sign": {"agree": 4, "disagree": 0}, "on_each_pair's_order": {"agree": 3, "disagree": 3}, "mean_difference": 0.612, "mean_absolute_difference_as_percent_of_the_mean_size": 10.7, "mean_absolute_difference_in_changes_between_members_as_percent_of_their_mean_size": 48.1}, "RPBE against r2SCAN": {"on_each_member's_sign": {"agree": 4, "disagree": 0}, "on_each_pair's_order": {"agree": 5, "disagree": 1}, "mean_difference": -0.6, "mean_absolute_difference_as_percent_of_the_mean_size": 10.4, "mean_absolute_difference_in_changes_between_members_as_percent_of_their_mean_size": 23.8}, "r2SCAN+rVV10 against r2SCAN": {"on_each_member's_sign": {"agree": 4, "disagree": 0}, "on_each_pair's_order": {"agree": 6, "disagree": 0}, "mean_difference": 0.607, "mean_absolute_difference_as_percent_of_the_mean_size": 10.6, "mean_absolute_difference_in_changes_between_members_as_percent_of_their_mean_size": 5.5}}}, {"quantity": "the peak of the rigid traction, in GPa", "methods_and_checks": [{"for": ["V", "Nb", "Mo"], "about": "The work of separation is the energy to part the crystal at a cut, per unit area, and so is the sum of the two new faces' energies. The rigid one moves the two sides apart with no atom relaxed, and the traction is its slope with the opening. r²SCAN relaxed a member in VASP 6.6.1 (a patched build), and any other functional is a single point on its structures, strained to its own lattice but for HSE06 and r²SCAN+rVV10. The main method missed its check against published measurements, most of them taken from abstracts or at second hand: Griffith's toughness was off by 64% (1.3 MPa√m) at the median of 12 measured planes of metallic crystals, and too low in 9, as plastic flow adds to the real one, and the order was right in 60% of the pairs whose measurements differ by over 30%. The plane of lowest toughness was one that is seen to cleave most readily in 36 of 47 crystals."}, {"for": ["Fe"], "about": "The work of separation is the energy to part the crystal at a cut, per unit area, and so is the sum of the two new faces' energies. The rigid one moves the two sides apart with no atom relaxed, and the traction is its slope with the opening. PBEsol relaxed a member in VASP 6.6.1 (a patched build), and any other functional is a single point on its structures, strained to its own lattice but for HSE06 and r²SCAN+rVV10. The main method missed its check against published measurements, most of them taken from abstracts or at second hand: Griffith's toughness was off by 64% (1.3 MPa√m) at the median of 12 measured planes of metallic crystals, and too low in 9, as plastic flow adds to the real one, and the order was right in 60% of the pairs whose measurements differ by over 30%. The plane of lowest toughness was one that is seen to cleave most readily in 36 of 47 crystals."}], "members": [{"member": "V", "note": "From either of two starts, a single point for PBEsol's value kept under half the moments of the state that it repeats, so it may be another magnetic state's. From either of two starts, a single point for RPBE's value kept under half the moments of the state that it repeats, so it may be another magnetic state's. r²SCAN gave the host's atoms at the faces moments of up to 1.44 μB, though the crystal isn't a magnet. It tends to overstate metals' magnetism.", "r2SCAN": 26.4, "PBEsol": 32.5, "RPBE": 24.8, "r2SCAN+rVV10": 27.8}, {"member": "Fe", "PBEsol": 41.1, "r2SCAN": 32.8, "RPBE": 30.3, "r2SCAN+rVV10": 34.5}, {"member": "Nb", "r2SCAN": 29.4, "PBEsol": 30.3, "RPBE": 26.0, "r2SCAN+rVV10": 30.8}, {"member": "Mo", "note": "From either of two starts, a single point for PBEsol's value kept under half the moments of the state that it repeats, so it may be another magnetic state's. From either of two starts, a single point for RPBE's value kept under half the moments of the state that it repeats, so it may be another magnetic state's. r²SCAN gave the host's atoms at the faces moments of up to 0.84 μB, though the crystal isn't a magnet. It tends to overstate metals' magnetism.", "r2SCAN": 43.5, "PBEsol": 43.1, "RPBE": 37.8, "r2SCAN+rVV10": 45.2}], "agreement": {"margin": 0.3, "all methods": {"on_each_member's_sign": {"agree": 4, "disagree": 0}, "on_each_pair's_order": {"agree": 5, "disagree": 1}}, "PBEsol against r2SCAN": {"on_each_member's_sign": {"agree": 4, "disagree": 0}, "on_each_pair's_order": {"agree": 5, "disagree": 1}, "mean_difference": 3.73, "mean_absolute_difference_as_percent_of_the_mean_size": 11.9, "mean_absolute_difference_in_changes_between_members_as_percent_of_their_mean_size": 57.2}, "RPBE against r2SCAN": {"on_each_member's_sign": {"agree": 4, "disagree": 0}, "on_each_pair's_order": {"agree": 6, "disagree": 0}, "mean_difference": -3.3, "mean_absolute_difference_as_percent_of_the_mean_size": 10.0, "mean_absolute_difference_in_changes_between_members_as_percent_of_their_mean_size": 24.1}, "r2SCAN+rVV10 against r2SCAN": {"on_each_member's_sign": {"agree": 4, "disagree": 0}, "on_each_pair's_order": {"agree": 6, "disagree": 0}, "mean_difference": 1.55, "mean_absolute_difference_as_percent_of_the_mean_size": 4.7, "mean_absolute_difference_in_changes_between_members_as_percent_of_their_mean_size": 2.2}}}, {"quantity": "Griffith's toughness at its least, in MPa√m", "methods_and_checks": [{"for": ["V", "Nb", "Mo"], "about": "The work of separation is the energy to part the crystal at a cut, per unit area, and so is the sum of the two new faces' energies. The rigid one moves the two sides apart with no atom relaxed, and the traction is its slope with the opening. r²SCAN relaxed a member in VASP 6.6.1 (a patched build), and any other functional is a single point on its structures, strained to its own lattice but for HSE06 and r²SCAN+rVV10. The main method missed its check against published measurements, most of them taken from abstracts or at second hand: Griffith's toughness was off by 64% (1.3 MPa√m) at the median of 12 measured planes of metallic crystals, and too low in 9, as plastic flow adds to the real one, and the order was right in 60% of the pairs whose measurements differ by over 30%. The plane of lowest toughness was one that is seen to cleave most readily in 36 of 47 crystals."}, {"for": ["Fe"], "about": "The work of separation is the energy to part the crystal at a cut, per unit area, and so is the sum of the two new faces' energies. The rigid one moves the two sides apart with no atom relaxed, and the traction is its slope with the opening. PBEsol relaxed a member in VASP 6.6.1 (a patched build), and any other functional is a single point on its structures, strained to its own lattice but for HSE06 and r²SCAN+rVV10. The main method missed its check against published measurements, most of them taken from abstracts or at second hand: Griffith's toughness was off by 64% (1.3 MPa√m) at the median of 12 measured planes of metallic crystals, and too low in 9, as plastic flow adds to the real one, and the order was right in 60% of the pairs whose measurements differ by over 30%. The plane of lowest toughness was one that is seen to cleave most readily in 36 of 47 crystals."}], "members": [{"member": "V", "note": "From either of two starts, a single point for PBEsol's value kept under half the moments of the state that it repeats, so it may be another magnetic state's. From either of two starts, a single point for RPBE's value kept under half the moments of the state that it repeats, so it may be another magnetic state's. r²SCAN gave the host's atoms at the faces moments of up to 1.44 μB, though the crystal isn't a magnet. It tends to overstate metals' magnetism.", "r2SCAN": 0.69}, {"member": "Fe", "PBEsol": 1.33}, {"member": "Nb", "r2SCAN": 0.64}, {"member": "Mo", "note": "From either of two starts, a single point for PBEsol's value kept under half the moments of the state that it repeats, so it may be another magnetic state's. From either of two starts, a single point for RPBE's value kept under half the moments of the state that it repeats, so it may be another magnetic state's. r²SCAN gave the host's atoms at the faces moments of up to 0.84 μB, though the crystal isn't a magnet. It tends to overstate metals' magnetism.", "r2SCAN": 1.57}]}]}